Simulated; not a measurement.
{"formula": "CuMg2AlSe4", "space_group": "I-42m", "property": "Bader charges", "method": {"name": "r²SCAN, with Bader's analysis of the density", "program": "our DFT code", "known_error": "In our tests on over 100 crystals, our DFT code's and VASP's mean charges of an element differed by 0.01 e in the median, and by about 0.3 e at most, in perchlorates, where our DFT code's match a calculation with all the electrons."}, "notes": ["A Bader charge is not an oxidation state: in a salt it's usually smaller, and in an alloy it also counts how the atoms share the space.", "Our own script averages the atoms' charges, and gives any maximum of the density on a bond between two like atoms of a non-metal or metalloid to those atoms.", "The remaining notes are on the crystal's structure and ground state.", "r²SCAN puts Cu's and Ag's filled d levels too high, so such a compound's gap is typically 0.6 to 1.1 eV too narrow, and can close."], "structure": {"cell": {"a": 5.767, "c": 11.495}, "sites": [["Cu", "2a", 0, 0, 0], ["Mg", "4d", 0, 0.5, 0.25], ["Al", "2b", 0, 0, 0.5], ["Se", "8i", 0.2457, 0.2457, 0.3844]], "relaxed_in": "r²SCAN", "starting_structure": "a calculated one from the Alexandria database"}, "values": {"mean_charges_e": {"Cu": 0.43, "Mg": 1.65, "Al": 2.22, "Se": -1.49}, "mean_basin_volumes_Å3": {"Cu": 16.2, "Mg": 6.8, "Al": 6.4, "Se": 38.8}}, "ground_state": {"method": "r²SCAN", "program": "our DFT code", "energy_above_hull_meV_per_atom": 18, "magnetic_order": "none"}, "run_times": {"this_property": ["Our DFT code, r²SCAN single point with Bader charges (8 atoms, 200 k-points): 12 s on 4 vCPUs (AMD EPYC)."]}}